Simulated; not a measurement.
{"series": "A molecule breaks one of a surface atom's bonds (the etchant: Cl₂; the proton's relay: none; the surface: amorphous SiO₂ with 4.1 OH per nm²; the site: 1; the atom's end groups at first: F; the kind of bond: one to the solid; the earlier steps' gas: HF)", "what_changes": "the number of earlier steps on that atom", "about": "These values are gathered from the members' own records, and the series may have further members that aren't given here. A pair of members is compared in the methods that have both. The methods disagree on it if two put it in opposite orders, each by more than any stated margin, and it's otherwise too close to tell if one is within that margin. Signs are counted likewise. A percentage is null where the mean size is within the margin. Agreement between methods doesn't show that they're right.", "quantities": [{"quantity": "the barrier from the lowest earlier minimum on the surface to the saddle, in eV", "methods_and_checks": ["Plane-wave PAW DFT on slabs in VASP 6.6.1, with no zero-point terms. A learned potential proposed the structures, r²SCAN+rVV10 converged them, and any other method is a single point on those. Where 17 saddles from the same search were set against experiments, mostly for small molecules on silicon and metals, r²SCAN+rVV10's energy from the gas was off by 0.38 eV on average (70% of their mean size), and too low in 16. Against seven measured activation energies of eliminations from silanes, halodisilanes and germanes in the gas, r²SCAN+rVV10 with zero-point terms was off by 0.18 eV on average (8%), and missed our mark on the changes between like reactions (0.28 eV off, or about 100% of their mean size). On those molecules ωB97M-V (7%) and CCSD(T) (5%) met our marks. The highest step of one atom's removal didn't predict the measured activation energies of eight whole etches of Si and SiO₂, and missed our mark. Three of those, all by halogens or their atoms, had a stage for which no path to a stable product was found, and the other five were off by 0.8 eV on average (about 80%). These checks, and any counts of repeated searches, are from calculations in our DFT code, another code. The quickest 26 of 28 steps that were searched afresh in both codes had the same sort of outcome, though in one a search found only a part of the path. Their r²SCAN+rVV10 barriers and other energies differed by a mean 0.018 eV (under 2%), and by at most 0.05 eV but for two reaction energies (0.13 and 0.28 eV), whose searches probably found different products. The other 2 weren't compared. RPBE has no dispersion term, so can put a state that dispersion binds, as it does a large adsorbed molecule, far too high. The methods' agreement is therefore also counted without it. A value “on a cluster” is a hybrid's on the slab, corrected to the named method on a cluster that is cut from it, and so isn't independent of that hybrid's."], "members": [{"member": "0, (*O)₃SiF, bond to *O (a back bond)", "note": "Its own record lists a doubt. It counts from a form of the surface 0.25 eV below the prepared one.", "r²SCAN+rVV10": 3.23, "CCSD(T) on a cluster": 3.85, "HSE06-D3(BJ)": 3.49, "rev-vdW-DF2": 2.99, "RPBE": 2.96, "ωB97M-V on a cluster": 3.83}, {"member": "1, (*O)₂SiF₂, bond to *O (a back bond)", "note": "Its own record lists a doubt.", "r²SCAN+rVV10": 3.13, "CCSD(T) on a cluster": 3.58, "HSE06-D3(BJ)": 3.38, "rev-vdW-DF2": 3.08, "RPBE": 3.48, "ωB97M-V on a cluster": 3.41}, {"member": "2, (*O)SiF₃, bond to *O (a back bond)", "note": "Its value was withheld."}], "agreement": {"margin": 0.03, "all methods but CCSD(T) on a cluster and RPBE and ωB97M-V on a cluster": {"on_each_member's_sign": {"agree": 2, "disagree": 0}, "on_each_pair's_order": {"agree": 0, "disagree": 1}}, "all methods": {"on_each_member's_sign": {"agree": 2, "disagree": 0}, "on_each_pair's_order": {"agree": 0, "disagree": 1}}, "HSE06-D3(BJ) against r²SCAN+rVV10": {"on_each_member's_sign": {"agree": 2, "disagree": 0}, "on_each_pair's_order": {"agree": 1, "disagree": 0}, "mean_difference": 0.255, "mean_absolute_difference_as_percent_of_the_mean_size": 8.0, "mean_absolute_difference_in_changes_between_members_as_percent_of_their_mean_size": 10.0}, "rev-vdW-DF2 against r²SCAN+rVV10": {"on_each_member's_sign": {"agree": 2, "disagree": 0}, "on_each_pair's_order": {"agree": 0, "disagree": 1}, "mean_difference": -0.145, "mean_absolute_difference_as_percent_of_the_mean_size": 4.6, "mean_absolute_difference_in_changes_between_members_as_percent_of_their_mean_size": 190.0}, "CCSD(T) on a cluster against r²SCAN+rVV10": {"on_each_member's_sign": {"agree": 2, "disagree": 0}, "on_each_pair's_order": {"agree": 1, "disagree": 0}, "mean_difference": 0.535, "mean_absolute_difference_as_percent_of_the_mean_size": 16.8, "mean_absolute_difference_in_changes_between_members_as_percent_of_their_mean_size": 170.0}, "RPBE against r²SCAN+rVV10": {"on_each_member's_sign": {"agree": 2, "disagree": 0}, "on_each_pair's_order": {"agree": 0, "disagree": 1}, "mean_difference": 0.04, "mean_absolute_difference_as_percent_of_the_mean_size": 9.7, "mean_absolute_difference_in_changes_between_members_as_percent_of_their_mean_size": 620.0}, "ωB97M-V on a cluster against r²SCAN+rVV10": {"on_each_member's_sign": {"agree": 2, "disagree": 0}, "on_each_pair's_order": {"agree": 1, "disagree": 0}, "mean_difference": 0.44, "mean_absolute_difference_as_percent_of_the_mean_size": 13.8, "mean_absolute_difference_in_changes_between_members_as_percent_of_their_mean_size": 320.0}}}, {"quantity": "the largest rise on the whole way from the reactants to the products, any desorption included, in eV", "methods_and_checks": ["Plane-wave PAW DFT on slabs in VASP 6.6.1, with no zero-point terms. A learned potential proposed the structures, r²SCAN+rVV10 converged them, and any other method is a single point on those. Where 17 saddles from the same search were set against experiments, mostly for small molecules on silicon and metals, r²SCAN+rVV10's energy from the gas was off by 0.38 eV on average (70% of their mean size), and too low in 16. Against seven measured activation energies of eliminations from silanes, halodisilanes and germanes in the gas, r²SCAN+rVV10 with zero-point terms was off by 0.18 eV on average (8%), and missed our mark on the changes between like reactions (0.28 eV off, or about 100% of their mean size). On those molecules ωB97M-V (7%) and CCSD(T) (5%) met our marks. The highest step of one atom's removal didn't predict the measured activation energies of eight whole etches of Si and SiO₂, and missed our mark. Three of those, all by halogens or their atoms, had a stage for which no path to a stable product was found, and the other five were off by 0.8 eV on average (about 80%). These checks, and any counts of repeated searches, are from calculations in our DFT code, another code. The quickest 26 of 28 steps that were searched afresh in both codes had the same sort of outcome, though in one a search found only a part of the path. Their r²SCAN+rVV10 barriers and other energies differed by a mean 0.018 eV (under 2%), and by at most 0.05 eV but for two reaction energies (0.13 and 0.28 eV), whose searches probably found different products. The other 2 weren't compared. RPBE has no dispersion term, so can put a state that dispersion binds, as it does a large adsorbed molecule, far too high. The methods' agreement is therefore also counted without it. A value “on a cluster” is a hybrid's on the slab, corrected to the named method on a cluster that is cut from it, and so isn't independent of that hybrid's."], "members": [{"member": "0, (*O)₃SiF, bond to *O (a back bond)", "note": "Its own record lists a doubt. It counts from a form of the surface 0.25 eV below the prepared one.", "r²SCAN+rVV10": 3.23, "CCSD(T) on a cluster": 3.85, "HSE06-D3(BJ)": 3.49, "rev-vdW-DF2": 2.99, "RPBE": 3.13, "ωB97M-V on a cluster": 3.83}, {"member": "1, (*O)₂SiF₂, bond to *O (a back bond)", "note": "Its own record lists a doubt.", "r²SCAN+rVV10": 3.13, "CCSD(T) on a cluster": 3.58, "HSE06-D3(BJ)": 3.38, "rev-vdW-DF2": 3.08, "RPBE": 3.58, "ωB97M-V on a cluster": 3.41}, {"member": "2, (*O)SiF₃, bond to *O (a back bond)", "note": "Its value was withheld."}], "agreement": {"margin": 0.03, "all methods but CCSD(T) on a cluster and RPBE and ωB97M-V on a cluster": {"on_each_member's_sign": {"agree": 2, "disagree": 0}, "on_each_pair's_order": {"agree": 0, "disagree": 1}}, "all methods": {"on_each_member's_sign": {"agree": 2, "disagree": 0}, "on_each_pair's_order": {"agree": 0, "disagree": 1}}, "HSE06-D3(BJ) against r²SCAN+rVV10": {"on_each_member's_sign": {"agree": 2, "disagree": 0}, "on_each_pair's_order": {"agree": 1, "disagree": 0}, "mean_difference": 0.255, "mean_absolute_difference_as_percent_of_the_mean_size": 8.0, "mean_absolute_difference_in_changes_between_members_as_percent_of_their_mean_size": 10.0}, "rev-vdW-DF2 against r²SCAN+rVV10": {"on_each_member's_sign": {"agree": 2, "disagree": 0}, "on_each_pair's_order": {"agree": 0, "disagree": 1}, "mean_difference": -0.145, "mean_absolute_difference_as_percent_of_the_mean_size": 4.6, "mean_absolute_difference_in_changes_between_members_as_percent_of_their_mean_size": 190.0}, "CCSD(T) on a cluster against r²SCAN+rVV10": {"on_each_member's_sign": {"agree": 2, "disagree": 0}, "on_each_pair's_order": {"agree": 1, "disagree": 0}, "mean_difference": 0.535, "mean_absolute_difference_as_percent_of_the_mean_size": 16.8, "mean_absolute_difference_in_changes_between_members_as_percent_of_their_mean_size": 170.0}, "RPBE against r²SCAN+rVV10": {"on_each_member's_sign": {"agree": 2, "disagree": 0}, "on_each_pair's_order": {"agree": 0, "disagree": 1}, "mean_difference": 0.175, "mean_absolute_difference_as_percent_of_the_mean_size": 8.6, "mean_absolute_difference_in_changes_between_members_as_percent_of_their_mean_size": 550.0}, "ωB97M-V on a cluster against r²SCAN+rVV10": {"on_each_member's_sign": {"agree": 2, "disagree": 0}, "on_each_pair's_order": {"agree": 1, "disagree": 0}, "mean_difference": 0.44, "mean_absolute_difference_as_percent_of_the_mean_size": 13.8, "mean_absolute_difference_in_changes_between_members_as_percent_of_their_mean_size": 320.0}}}, {"quantity": "the saddle's energy from the gas, in eV", "methods_and_checks": ["Plane-wave PAW DFT on slabs in VASP 6.6.1, with no zero-point terms. A learned potential proposed the structures, r²SCAN+rVV10 converged them, and any other method is a single point on those. Where 17 saddles from the same search were set against experiments, mostly for small molecules on silicon and metals, r²SCAN+rVV10's energy from the gas was off by 0.38 eV on average (70% of their mean size), and too low in 16. Against seven measured activation energies of eliminations from silanes, halodisilanes and germanes in the gas, r²SCAN+rVV10 with zero-point terms was off by 0.18 eV on average (8%), and missed our mark on the changes between like reactions (0.28 eV off, or about 100% of their mean size). On those molecules ωB97M-V (7%) and CCSD(T) (5%) met our marks. The highest step of one atom's removal didn't predict the measured activation energies of eight whole etches of Si and SiO₂, and missed our mark. Three of those, all by halogens or their atoms, had a stage for which no path to a stable product was found, and the other five were off by 0.8 eV on average (about 80%). These checks, and any counts of repeated searches, are from calculations in our DFT code, another code. The quickest 26 of 28 steps that were searched afresh in both codes had the same sort of outcome, though in one a search found only a part of the path. Their r²SCAN+rVV10 barriers and other energies differed by a mean 0.018 eV (under 2%), and by at most 0.05 eV but for two reaction energies (0.13 and 0.28 eV), whose searches probably found different products. The other 2 weren't compared. RPBE has no dispersion term, so can put a state that dispersion binds, as it does a large adsorbed molecule, far too high. The methods' agreement is therefore also counted without it. A value “on a cluster” is a hybrid's on the slab, corrected to the named method on a cluster that is cut from it, and so isn't independent of that hybrid's."], "members": [{"member": "0, (*O)₃SiF, bond to *O (a back bond)", "note": "Its own record lists a doubt. It counts from a form of the surface 0.25 eV below the prepared one.", "r²SCAN+rVV10": 2.79, "CCSD(T) on a cluster": 3.41, "HSE06-D3(BJ)": 3.04, "rev-vdW-DF2": 2.58, "RPBE": 3.13, "ωB97M-V on a cluster": 3.38}, {"member": "1, (*O)₂SiF₂, bond to *O (a back bond)", "note": "Its own record lists a doubt.", "r²SCAN+rVV10": 2.66, "CCSD(T) on a cluster": 3.11, "HSE06-D3(BJ)": 2.91, "rev-vdW-DF2": 2.62, "RPBE": 3.58, "ωB97M-V on a cluster": 2.95}, {"member": "2, (*O)SiF₃, bond to *O (a back bond)", "note": "Its value was withheld."}], "agreement": {"margin": 0.03, "all methods but CCSD(T) on a cluster and RPBE and ωB97M-V on a cluster": {"on_each_member's_sign": {"agree": 2, "disagree": 0}, "on_each_pair's_order": {"agree": 0, "disagree": 1}}, "all methods": {"on_each_member's_sign": {"agree": 2, "disagree": 0}, "on_each_pair's_order": {"agree": 0, "disagree": 1}}, "HSE06-D3(BJ) against r²SCAN+rVV10": {"on_each_member's_sign": {"agree": 2, "disagree": 0}, "on_each_pair's_order": {"agree": 1, "disagree": 0}, "mean_difference": 0.25, "mean_absolute_difference_as_percent_of_the_mean_size": 9.2, "mean_absolute_difference_in_changes_between_members_as_percent_of_their_mean_size": 0.0}, "rev-vdW-DF2 against r²SCAN+rVV10": {"on_each_member's_sign": {"agree": 2, "disagree": 0}, "on_each_pair's_order": {"agree": 0, "disagree": 1}, "mean_difference": -0.125, "mean_absolute_difference_as_percent_of_the_mean_size": 4.6, "mean_absolute_difference_in_changes_between_members_as_percent_of_their_mean_size": 130.8}, "CCSD(T) on a cluster against r²SCAN+rVV10": {"on_each_member's_sign": {"agree": 2, "disagree": 0}, "on_each_pair's_order": {"agree": 1, "disagree": 0}, "mean_difference": 0.535, "mean_absolute_difference_as_percent_of_the_mean_size": 19.6, "mean_absolute_difference_in_changes_between_members_as_percent_of_their_mean_size": 130.8}, "RPBE against r²SCAN+rVV10": {"on_each_member's_sign": {"agree": 2, "disagree": 0}, "on_each_pair's_order": {"agree": 0, "disagree": 1}, "mean_difference": 0.63, "mean_absolute_difference_as_percent_of_the_mean_size": 23.1, "mean_absolute_difference_in_changes_between_members_as_percent_of_their_mean_size": 446.2}, "ωB97M-V on a cluster against r²SCAN+rVV10": {"on_each_member's_sign": {"agree": 2, "disagree": 0}, "on_each_pair's_order": {"agree": 1, "disagree": 0}, "mean_difference": 0.44, "mean_absolute_difference_as_percent_of_the_mean_size": 16.1, "mean_absolute_difference_in_changes_between_members_as_percent_of_their_mean_size": 230.8}}}, {"quantity": "the adsorption energy, in eV", "methods_and_checks": ["Plane-wave PAW DFT on slabs in VASP 6.6.1, with no zero-point terms. A learned potential proposed the structures, r²SCAN+rVV10 converged them, and any other method is a single point on those. Where 17 saddles from the same search were set against experiments, mostly for small molecules on silicon and metals, r²SCAN+rVV10's energy from the gas was off by 0.38 eV on average (70% of their mean size), and too low in 16. Against seven measured activation energies of eliminations from silanes, halodisilanes and germanes in the gas, r²SCAN+rVV10 with zero-point terms was off by 0.18 eV on average (8%), and missed our mark on the changes between like reactions (0.28 eV off, or about 100% of their mean size). On those molecules ωB97M-V (7%) and CCSD(T) (5%) met our marks. The highest step of one atom's removal didn't predict the measured activation energies of eight whole etches of Si and SiO₂, and missed our mark. Three of those, all by halogens or their atoms, had a stage for which no path to a stable product was found, and the other five were off by 0.8 eV on average (about 80%). These checks, and any counts of repeated searches, are from calculations in our DFT code, another code. The quickest 26 of 28 steps that were searched afresh in both codes had the same sort of outcome, though in one a search found only a part of the path. Their r²SCAN+rVV10 barriers and other energies differed by a mean 0.018 eV (under 2%), and by at most 0.05 eV but for two reaction energies (0.13 and 0.28 eV), whose searches probably found different products. The other 2 weren't compared. RPBE has no dispersion term, so can put a state that dispersion binds, as it does a large adsorbed molecule, far too high. The methods' agreement is therefore also counted without it. A value “on a cluster” is a hybrid's on the slab, corrected to the named method on a cluster that is cut from it, and so isn't independent of that hybrid's."], "members": [{"member": "0, (*O)₃SiF, bond to *O (a back bond)", "note": "Its own record lists a doubt. It counts from a form of the surface 0.25 eV below the prepared one.", "r²SCAN+rVV10": -0.44, "CCSD(T) on a cluster": -0.44, "HSE06-D3(BJ)": -0.45, "rev-vdW-DF2": -0.41, "RPBE": 0.17, "ωB97M-V on a cluster": -0.44}, {"member": "1, (*O)₂SiF₂, bond to *O (a back bond)", "note": "Its own record lists a doubt.", "r²SCAN+rVV10": -0.47, "CCSD(T) on a cluster": -0.47, "HSE06-D3(BJ)": -0.48, "rev-vdW-DF2": -0.46, "RPBE": 0.11, "ωB97M-V on a cluster": -0.47}, {"member": "2, (*O)SiF₃, bond to *O (a back bond)", "note": "Its own record lists a doubt.", "r²SCAN+rVV10": -0.3, "CCSD(T) on a cluster": -0.25, "HSE06-D3(BJ)": -0.27, "rev-vdW-DF2": -0.27, "RPBE": 0.13, "ωB97M-V on a cluster": -0.27}], "agreement": {"margin": 0.03, "all methods but CCSD(T) on a cluster and RPBE and ωB97M-V on a cluster": {"on_each_member's_sign": {"agree": 3, "disagree": 0}, "on_each_pair's_order": {"agree": 2, "disagree": 0, "too_close_to_tell": 1}}, "all methods": {"on_each_member's_sign": {"agree": 0, "disagree": 3}, "on_each_pair's_order": {"agree": 0, "disagree": 1, "too_close_to_tell": 2}}, "HSE06-D3(BJ) against r²SCAN+rVV10": {"on_each_member's_sign": {"agree": 3, "disagree": 0}, "on_each_pair's_order": {"agree": 2, "disagree": 0, "too_close_to_tell": 1}, "mean_difference": 0.00333, "mean_absolute_difference_as_percent_of_the_mean_size": 4.1, "mean_absolute_difference_in_changes_between_members_as_percent_of_their_mean_size": 23.5}, "rev-vdW-DF2 against r²SCAN+rVV10": {"on_each_member's_sign": {"agree": 3, "disagree": 0}, "on_each_pair's_order": {"agree": 2, "disagree": 0, "too_close_to_tell": 1}, "mean_difference": 0.0233, "mean_absolute_difference_as_percent_of_the_mean_size": 5.8, "mean_absolute_difference_in_changes_between_members_as_percent_of_their_mean_size": 11.8}, "CCSD(T) on a cluster against r²SCAN+rVV10": {"on_each_member's_sign": {"agree": 3, "disagree": 0}, "on_each_pair's_order": {"agree": 2, "disagree": 0, "too_close_to_tell": 1}, "mean_difference": 0.0167, "mean_absolute_difference_as_percent_of_the_mean_size": 4.1, "mean_absolute_difference_in_changes_between_members_as_percent_of_their_mean_size": 29.4}, "RPBE against r²SCAN+rVV10": {"on_each_member's_sign": {"agree": 0, "disagree": 3}, "on_each_pair's_order": {"agree": 0, "disagree": 1, "too_close_to_tell": 2}, "mean_difference": 0.54, "mean_absolute_difference_as_percent_of_the_mean_size": 133.9, "mean_absolute_difference_in_changes_between_members_as_percent_of_their_mean_size": 105.9}, "ωB97M-V on a cluster against r²SCAN+rVV10": {"on_each_member's_sign": {"agree": 3, "disagree": 0}, "on_each_pair's_order": {"agree": 2, "disagree": 0, "too_close_to_tell": 1}, "mean_difference": 0.01, "mean_absolute_difference_as_percent_of_the_mean_size": 2.5, "mean_absolute_difference_in_changes_between_members_as_percent_of_their_mean_size": 17.6}}}, {"quantity": "the reaction energy, in eV", "methods_and_checks": ["Plane-wave PAW DFT on slabs in VASP 6.6.1, with no zero-point terms. A learned potential proposed the structures, r²SCAN+rVV10 converged them, and any other method is a single point on those. Where 17 saddles from the same search were set against experiments, mostly for small molecules on silicon and metals, r²SCAN+rVV10's energy from the gas was off by 0.38 eV on average (70% of their mean size), and too low in 16. Against seven measured activation energies of eliminations from silanes, halodisilanes and germanes in the gas, r²SCAN+rVV10 with zero-point terms was off by 0.18 eV on average (8%), and missed our mark on the changes between like reactions (0.28 eV off, or about 100% of their mean size). On those molecules ωB97M-V (7%) and CCSD(T) (5%) met our marks. The highest step of one atom's removal didn't predict the measured activation energies of eight whole etches of Si and SiO₂, and missed our mark. Three of those, all by halogens or their atoms, had a stage for which no path to a stable product was found, and the other five were off by 0.8 eV on average (about 80%). These checks, and any counts of repeated searches, are from calculations in our DFT code, another code. The quickest 26 of 28 steps that were searched afresh in both codes had the same sort of outcome, though in one a search found only a part of the path. Their r²SCAN+rVV10 barriers and other energies differed by a mean 0.018 eV (under 2%), and by at most 0.05 eV but for two reaction energies (0.13 and 0.28 eV), whose searches probably found different products. The other 2 weren't compared. RPBE has no dispersion term, so can put a state that dispersion binds, as it does a large adsorbed molecule, far too high. The methods' agreement is therefore also counted without it. A value “on a cluster” is a hybrid's on the slab, corrected to the named method on a cluster that is cut from it, and so isn't independent of that hybrid's."], "members": [{"member": "0, (*O)₃SiF, bond to *O (a back bond)", "note": "Its own record lists a doubt. It counts from a form of the surface 0.25 eV below the prepared one. It's to the lowest product found, which is at another bond or site than the path. The path's own is +0.62 eV in r²SCAN+rVV10. ", "r²SCAN+rVV10": 0.02, "HSE06-D3(BJ)": -0.03, "rev-vdW-DF2": 0.01, "RPBE": 0.39}, {"member": "1, (*O)₂SiF₂, bond to *O (a back bond)", "note": "Its own record lists a doubt. It's to the lowest product found. The path's own is +1.12 eV in r²SCAN+rVV10.", "r²SCAN+rVV10": 0.96, "HSE06-D3(BJ)": 0.97, "rev-vdW-DF2": 0.93, "RPBE": 1.28}, {"member": "2, (*O)SiF₃, bond to *O (a back bond)", "note": "Its own record lists a doubt. It's to the lowest product found. The path's own is +1.51 eV in r²SCAN+rVV10.", "r²SCAN+rVV10": 1.44, "HSE06-D3(BJ)": 1.44, "rev-vdW-DF2": 1.33, "RPBE": 1.14}], "agreement": {"margin": 0.03, "all methods but RPBE": {"on_each_member's_sign": {"agree": 2, "disagree": 0, "too_close_to_tell": 1}, "on_each_pair's_order": {"agree": 3, "disagree": 0}}, "all methods": {"on_each_member's_sign": {"agree": 2, "disagree": 0, "too_close_to_tell": 1}, "on_each_pair's_order": {"agree": 2, "disagree": 1}}, "HSE06-D3(BJ) against r²SCAN+rVV10": {"on_each_member's_sign": {"agree": 2, "disagree": 0, "too_close_to_tell": 1}, "on_each_pair's_order": {"agree": 3, "disagree": 0}, "mean_difference": -0.0133, "mean_absolute_difference_as_percent_of_the_mean_size": 2.5, "mean_absolute_difference_in_changes_between_members_as_percent_of_their_mean_size": 4.2}, "rev-vdW-DF2 against r²SCAN+rVV10": {"on_each_member's_sign": {"agree": 2, "disagree": 0, "too_close_to_tell": 1}, "on_each_pair's_order": {"agree": 3, "disagree": 0}, "mean_difference": -0.05, "mean_absolute_difference_as_percent_of_the_mean_size": 6.2, "mean_absolute_difference_in_changes_between_members_as_percent_of_their_mean_size": 7.0}, "RPBE against r²SCAN+rVV10": {"on_each_member's_sign": {"agree": 2, "disagree": 0, "too_close_to_tell": 1}, "on_each_pair's_order": {"agree": 2, "disagree": 1}, "mean_difference": 0.13, "mean_absolute_difference_as_percent_of_the_mean_size": 40.9, "mean_absolute_difference_in_changes_between_members_as_percent_of_their_mean_size": 47.2}}}]}